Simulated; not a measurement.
{"material": "amorphous Sb₄₉Te₅₁", "family": "selector and phase-change alloys", "design": {"base": "Sb", "second": "Te", "second_percent": 51, "third": null, "third_percent": 0, "fourth": null, "fourth_percent": 0}, "nominal_atomic_percent": {"Sb": 49.0, "Te": 51.0}, "method": "A learned potential (a NEP) cooled 6 melts of about 100 atoms (starting temperature 1200 K) at 0.7 to 6.3 K/ps, under 0.3 GPa, and another, PET-MAD, annealed them. r²SCAN+rVV10 then relaxed each glass's atoms and volume at 0 K. The melts were cooled under a load, which was chosen to bring six trial glasses near their measured densities. So fast a quench leaves more disorder than a real glass has, and the composition may really crystallise or unmix. The cells were relaxed in r²SCAN+rVV10 at one k-point, without spin, first by VASP and then more tightly by our DFT code, which moved a cell's atoms by up to 1.32 Å. The density, the neighbours, the spectrum and HSE06's levels are our DFT code's, of the cells as it left them. The moduli, the formation energy and any dielectric constant are VASP's, of the cells as VASP had left them. A cell counts as relaxed if no force is over 0.15 eV/Å. A learned potential proposes how the ions follow a strain or a field, and directions in which it slides are pinned. That can leave one cell's modulus a fifth too high. The moduli are Voigt's averages, an upper bound. Neighbours are counted within 0.4 Å of the sum of their covalent radii but not across four-membered rings, and their means are over the atoms. The mean bond length averages each kind of bond's median. The formation energy is from the elements' crystals and molecules, whose runs had their own cutoff and k-meshes, with no correction. The electrons' responses are plain r²SCAN's. The spectrum is our DFT code's, of independent electrons on a 2×2×2 mesh, with the empty bands raised by HSE06's shift. Tauc's line is fitted where α is 100,000 to 400,000 per cm. The index is at 1550 nm, from that spectrum alone. The index leaves out the defects' absorption, below the Tauc gap or under 0.25 eV in r²SCAN. A nearly gapless cell's index can be a fifth from the others'. In plain r²SCAN the mean gap of the cells is 0.44 eV at Γ, but 0.21 eV on the spectrum's mesh, so a gap at Γ can overstate a cell's band gap.", "check_against_measurements": {"summary": "Against measurements on chalcogenide films and glasses, this method's mean error, and its root-mean-square error in a change, were: density 3% low and 4% (32 cases, and 1 with no value); Young's modulus 14% low and 20% (32 cases); index 7% high and 11% (18 cases); dielectric constant κ 4% high and 24% (8 cases, and 2 with no value); Tauc gap 22% low and 29% (27 cases). Over amorphous materials of all sorts, they were 1% high and 2% for 50 bond lengths, and 1% high and 13% for 53 coordination numbers. Between like materials the Tauc gap did no better than predicting no change. There were too few cases to judge dielectric constant κ. No formation energy or thermal conductivity was compared. The check didn't have our DFT code's relaxation, spectra and levels, so the errors with those are untested.", "properties": {"density": {"bar": "met", "least_change_taken_as_resolved": "10%"}, "Young's modulus": {"bar": "missed, with an error in a change of 20%, against a bar of 13% and 44% for predicting no change", "least_change_taken_as_resolved": "22%"}, "refractive index": {"bar": "missed, with an error in a change of 11%, against a bar of 3.5% and 22% for predicting no change", "least_change_taken_as_resolved": "13%"}, "mean bond length": {"bar": "missed, with an error in a change of 2.7% among films, against a bar of 2% and 22% for predicting no change", "least_change_taken_as_resolved": "4%"}, "mean coordination number": {"bar": "missed, with an error in a change of 13% (15% among films), against a bar of 10% and 69% for predicting no change", "least_change_taken_as_resolved": "17%"}}, "failed": {"Tauc gap, between like materials": "an error in a change of 29%, against a bar of 9% and 24% for predicting no change"}}, "density_g_per_cm3": {"mean": 5.908, "standard_error": 0.024, "cells": 6}, "youngs_modulus_gpa": null, "refractive_index": {"mean": 5.141, "standard_error": 0.129, "cells": 6}, "tauc_gap_ev": {"mean": 0.59, "standard_error": 0.044, "cells": 6}, "mean_coordination": {"mean": 2.683, "standard_error": 0.031, "cells": 6}, "mean_bond_length_angstrom": {"mean": 2.895, "standard_error": 0.006, "cells": 6}, "formation_energy_ev_per_atom": {"mean": 0.022, "standard_error": 0.002, "cells": 6}, "reuss_lower_bound_on_youngs_modulus_gpa": null, "neighbours": {"Sb": {"Sb": {"number": 1.034, "median_distance_angstrom": 2.92}, "Te": {"number": 2.187, "median_distance_angstrom": 2.889}}, "Te": {"Sb": {"number": 2.101, "median_distance_angstrom": 2.889}, "Te": {"number": 0.065, "median_distance_angstrom": 2.868}}}, "spectrum": {"note": "Near and below the gap it includes the defect states that so fast a quench leaves. There one cell's transition can dominate, and so coarse a mesh can exaggerate it.", "photon_energy_ev": [0.1, 0.6, 1.1, 1.6, 2.1, 2.6, 3.1, 3.6], "epsilon_2": [0.0, 7.098, 11.115, 20.115, 24.614, 23.875, 19.984, 15.624]}, "each_cells_hse06_gap_between_levels_at_gamma_ev": [0.766, 0.723, 0.831, 0.397, 0.347, 0.631], "hse06_shift_of_the_spectrum_ev": 0.231, "each_cells_refractive_index": [5.198, 4.755, 4.949, 5.186, 5.675, 5.072], "notes_on_the_results": {"why_null": "Values of youngs_modulus_gpa and reuss_lower_bound_on_youngs_modulus_gpa that aren't known to be sound are left out.", "remarks": ["4 of the 6 melts showed Bragg peaks at first, and ended amorphous only when cooled again, faster.", "Cell 1 gave no response to a field. As VASP had left it, its electrons didn't converge along every axis, and its response is left out.", "Cell 2 gave no response to a field. As VASP had left it, its ε∞ was very uneven or far too large, as a level in the gap can make it, and is left out.", "Cell 3 gave no response to a field. As VASP had left it, its gap in r²SCAN is under 0.25 eV, which is too narrow for a finite field.", "Cell 4 gave no response to a field. As VASP had left it, its gap in r²SCAN is under 0.25 eV, which is too narrow for a finite field.", "HSE06's highest filled and lowest empty levels at Γ may be a defect's.", "HSE06's shift is how much further apart it puts the six levels on each side of the gap, on average, than r²SCAN does.", "Tauc's line is fitted to the cells' mean r²SCAN spectrum of independent electrons, raised by HSE06's shift, where α is 100,000 to 400,000 cm⁻¹.", "The cells that have a spectrum have a mean density of 5.908 g/cm³.", "These cells' mean spectrum absorbs at the index's wavelength (α is about 50,000 cm⁻¹), so that figure is the real part."]}, "run_times": ["melt and quench on a learned NEP in LAMMPS, and an anneal on PET-MAD-S 1.6, 6 runs (98 to 102 atoms): 730 to 1,007 s each on 4 vCPUs (Intel Xeon).", "r²SCAN+rVV10 relaxation in our DFT code, 6 runs (98 to 102 atoms): 75 to 240 s each on 8 vCPUs (AMD EPYC, Intel Xeon).", "r²SCAN optical spectrum and HSE06 levels in our DFT code, 6 runs (98 to 102 atoms): 126 to 268 s each on 16 vCPUs (AMD EPYC, Intel Xeon)."]}